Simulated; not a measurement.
{"formula": "Nb2CrPt9", "space_group": "P4/mmm", "property": "orbital make-up of the electronic states", "method": {"name": "r²SCAN, with Löwdin's projections of the states", "program": "our DFT code", "known_error": "In our tests on 61 crystals, our DFT code and VASP agreed within 0.05 eV on a centre and 1 point on a share nine times in ten, but another choice of orbitals often changes a share by 10 to 60% of itself, and typically moves a centre by 0.1 eV, or by 0.3 for an early metal's d and 0.7 for a metal's p."}, "notes": ["Our DFT code projects the states on free atoms' orbitals, made orthogonal by Löwdin's method, and our own script averages over energy, so counts and shares are approximate.", "A shell's centre is the mean energy of the middle 80% of its filled states, over all its element's atoms, and its marks are the means around their 10% and 90% points. Its count includes its share of the bonds, so a formally empty shell has one too.", "Energies are from the Fermi level, and states are counted down to −12 eV, or −17 for Nb 4d and Cr 3d. A shell may have gaps between its marks, so its centre is a mean and needn't be a level. Weight in a distant band can pull a mark far out, and the centre too.", "Densities of states are of both spins, and are converged to about 5%, except beside narrow peaks and in dips. Those at the Fermi level are averaged over about 0.1 eV, so beside a steep edge they take in its tail.", "The rest of the states lies in shells that aren't named, such as most elements' outer s, or in no orbital, as between the atoms. Most metals' empty p shells aren't projected on, so their neighbours' counts and shares take in part of that weight.", "These states are calculated without spin–orbit coupling, which would split Pt 5d.", "The remaining notes are on the crystal's structure and ground state.", "r²SCAN puts the magnetic metals Cr, Fe and Co too low in energy beside many of their compounds, so one that has been made can seem unstable, most of all where that element is among its competing phases.", "r²SCAN can give a metal moments that are too large, or that the real one lacks, and can choose the wrong order."], "caution": "The crystal's structure or ground state is in some doubt; see the notes after the results.", "structure": {"cell": {"a": 3.96, "c": 11.845}, "sites": [["Nb", "2g", 0, 0, 0.3256], ["Cr", "1a", 0, 0, 0], ["Pt", "1c", 0.5, 0.5, 0], ["Pt", "2e", 0, 0.5, 0.5], ["Pt", "2h", 0.5, 0.5, 0.3355], ["Pt", "4i", 0, 0.5, 0.1698]], "relaxed_in": "r²SCAN", "starting_structure": "a calculated one from the Alexandria database"}, "values": {"filled_shells": {"Nb 4d": {"electrons_per_atom": 4.0, "centre_eV": -4.15, "lower_mark_eV": -6.9, "upper_mark_eV": -1.1}, "Cr 3d": {"electrons_per_atom": 4.9, "centre_eV": -1.67, "lower_mark_eV": -4.9, "upper_mark_eV": -0.3}, "Pt 5d": {"electrons_per_atom": 8.9, "centre_eV": -3.99, "lower_mark_eV": -6.4, "upper_mark_eV": -1.4}}, "states_at_the_fermi_level_per_eV_per_atom": 0.28, "mean_states_per_eV_per_atom_in_ranges_from_the_fermi_level": {"−1.5 to 0 eV": 0.71, "−0.3 to 0 eV": 0.48, "0 to 0.3 eV": 0.27, "0 to 1.5 eV": 0.87}, "shares_at_the_fermi_level_percent": {"Pt 5d": 59, "Cr 3d": 18, "Nb 4d": 13, "the rest": 10}, "states_at_the_fermi_level_per_eV_per_atom_of_its_element": {"Nb 4d": 0.23, "Cr 3d": 0.61, "Pt 5d": 0.22}}, "ground_state": {"method": "r²SCAN", "program": "our DFT code", "energy_above_hull_meV_per_atom": 19, "magnetic_order": "ferromagnetic", "kind_of_order_is_decided_in_this_method": false}, "notes_on_the_results": {"notes": ["Within 1.5 eV of the Fermi level the density of states, per eV and atom and averaged over about 0.1 eV, is highest (1.38) at +0.70 eV. Within 1.5 eV of the Fermi level it is lowest (0.23) at +0.10 eV.", "The remaining notes are on the crystal's structure and ground state.", "The magnetic order is undecided, since the lowest states are too close to rank with confidence."]}, "run_times": {"this_property": ["Our DFT code, r²SCAN single point with density of states (12 atoms, 243 k-points, 1,734-point k-mesh for the density of states, spin-polarised): 39 s on 16 vCPUs (AMD EPYC)."]}}